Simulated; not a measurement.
{"formula": "YSc2Pd9", "space_group": "P4/mmm", "property": "relaxed structure and formation energy", "method": {"name": "r²SCAN", "program": "dft", "known_error": "On alloys and other crystals with few anions or none in our tests, it missed measured formation enthalpies by 0.05 eV per atom and volumes by 1.5% on average. Its competing phases and elements may have used any of our builds. Put on one zero, their energies agreed within 0.13 meV per atom in nine of ten, but about one magnetic run in fifty ended in another state."}, "notes": ["A learned potential took the relaxation's first steps, and DFT finished it. No distortion of lower symmetry was looked for, except any that an order of spins or orbitals brings, so the crystal may be unstable against one.", "The hull is built from a list of measured and predicted phases of these elements, in the same method. Most of those were relaxed by a learned potential and then loosely by DFT, which in a few left the potential's cell as it was.", "In our tests the cohesive energies of 22 transition metals missed by 0.4 eV per atom on average, and a compound carries its elements' errors in proportion.", "The states at the Fermi level are averaged over about 0.1 eV.", "A label such as Pd1 counts that element's sites, in the structure's order.", "The formation energy is relative to hcp Y (ferromagnetic in r²SCAN, unlike the real metal; the moments lower that metal by about 40 meV per Y atom), hcp Sc (ferromagnetic in r²SCAN, unlike the real metal; the moments lower that metal by about 40 meV per Sc atom) and fcc Pd (ferromagnetic in r²SCAN, unlike the real metal; the moments lower that metal by about 10 meV per Pd atom).", "Our list of phases has no other structure of this formula, so none was compared."], "structure": {"cell": {"a": 4.023, "c": 12.002}, "sites": [["Y", "1a", 0, 0, 0], ["Sc", "2g", 0, 0, 0.3373], ["Pd", "1c", 0.5, 0.5, 0], ["Pd", "2e", 0, 0.5, 0.5], ["Pd", "2h", 0.5, 0.5, 0.3368], ["Pd", "4i", 0, 0.5, 0.1749]], "relaxed_in": "r²SCAN", "before_relaxation": {"source": "a calculated one from the Alexandria database", "space_group": "P4/mmm", "cell": {"a": 4.058, "c": 12.116}, "sites": [["Y", "1a", 0, 0, 0], ["Sc", "2g", 0, 0, 0.3376], ["Pd", "1c", 0.5, 0.5, 0], ["Pd", "2e", 0, 0.5, 0.5], ["Pd", "2h", 0.5, 0.5, 0.3369], ["Pd", "4i", 0, 0.5, 0.1749]]}}, "values": {"formation_energy_eV_per_atom": -0.868, "energy_above_hull_meV_per_atom": 4, "cohesive_energy_eV_per_atom": 4.96, "band_gap_eV": 0.0, "states_at_fermi_level_per_eV_per_atom": 0.52, "unenhanced_sommerfeld_coefficient_mJ_per_K2_per_mol_of_atoms": 1.24, "density_g_per_cm3": 9.72, "volume_Å3_per_atom": 16.18, "magnetic_order": "none", "dimensions_of_bonding": 3, "is_polar": false, "nearest_neighbours_Å": {"Pd–Pd": 2.8, "Sc–Pd": 2.8, "Y–Pd": 2.84}, "neighbours": {"Y": "12 Pd (4 at 2.84 and 8 at 2.91 Å) [cuboctahedron]", "Sc": "12 Pd (8 at 2.80 and 4 at 2.84 Å) [cuboctahedron]", "Pd1": "4 Y at 2.84 Å and 8 Pd at 2.91 Å [cuboctahedron]", "Pd2": "4 Sc at 2.80 Å and 8 Pd (4 at 2.81 and 4 at 2.84 Å) [cuboctahedron]", "Pd3": "8 Pd (4 at 2.80 and 4 at 2.81 Å) and 4 Sc at 2.84 Å [cuboctahedron]", "Pd4": "8 Pd (2 at 2.80, 4 at 2.84 and 2 at 2.91 Å), 2 Sc at 2.80 Å and 2 Y at 2.91 Å [cuboctahedron]"}, "shortest_distances_of_other_pairs_Å": {"Sc–Sc": 3.91}, "lowest_mixture_of_other_formulas": [{"formula": "ScPd3", "space_group": "Pm-3m", "share_of_atoms": 0.667, "formation_energy_eV_per_atom": -0.867, "structure_is_from": "the Materials Project"}, {"formula": "YPd3", "space_group": "Pm-3m", "share_of_atoms": 0.333, "formation_energy_eV_per_atom": -0.883, "structure_is_from": "the Materials Project"}], "energy_above_that_mixture_meV_per_atom": 4}, "notes_on_the_results": {"notes": ["The relaxed crystal is itself among the listed phases, one from Alexandria.", "No lower state came from starting with parallel spins."]}, "run_times": {"relaxation_and_ground_state": ["The learned potential PET-MAD, first guess at the structure, which DFT may not use (12 atoms): 12 s on 4 vCPUs (AMD EPYC).", "r²SCAN single point, 5 runs (12 atoms): from 10 s (144 k-points, light settings) to 23 s (432 k-points) on 4 vCPUs (AMD EPYC), summing to 81 s.", "r²SCAN relaxation (12 atoms, 243 k-points, 4 steps): 10 s on 16 vCPUs (AMD EPYC).", "r²SCAN single point with band energies (12 atoms, 256 k-points, bands at 115 k-points): 13 s on 16 vCPUs (AMD EPYC).", "Together these used 12 vCPU-minutes."]}}